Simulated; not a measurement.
{"formula": "Ca3Mg7Pd4", "space_group": "C2/m", "property": "relaxed structure and formation energy", "method": {"name": "r²SCAN", "program": "dft", "known_error": "On alloys and other crystals with few anions or none in our tests, it missed measured formation enthalpies by 0.05 eV per atom and volumes by 1.5% on average. Its competing phases and elements may have used any of our builds. Put on one zero, their energies agreed within 0.13 meV per atom in nine of ten, but about one magnetic run in fifty ended in another state."}, "notes": ["A learned potential took the relaxation's first steps, and DFT finished it. No distortion of lower symmetry was looked for, except any that an order of spins or orbitals brings, so the crystal may be unstable against one.", "The hull is built from a list of measured and predicted phases of these elements, in the same method. Most of those were relaxed by a learned potential and then loosely by DFT, which in a few left the potential's cell as it was.", "In our tests the cohesive energies of 22 transition metals missed by 0.4 eV per atom on average, and a compound carries its elements' errors in proportion.", "The states at the Fermi level are averaged over about 0.1 eV.", "A label such as Ca1 counts that element's sites, in the structure's order.", "The formation energy is relative to fcc Ca, hcp Mg and fcc Pd (ferromagnetic in r²SCAN, unlike the real metal; the moments lower that metal by about 10 meV per Pd atom).", "Our list of phases has no other structure of this formula, so none was compared."], "structure": {"cell": {"a": 16.291, "b": 4.371, "c": 10.43, "beta": 124.47}, "sites": [["Ca", "2a", 0, 0, 0], ["Ca", "4i", 0.3074, 0, 0.2934], ["Mg", "2c", 0, 0, 0.5], ["Mg", "4i", 0.168, 0, 0.4254], ["Mg", "4i", 0.3154, 0, 0.9804], ["Mg", "4i", 0.4883, 0, 0.7142], ["Pd", "4i", 0.1071, 0, 0.8182], ["Pd", "4i", 0.3301, 0, 0.7283]], "relaxed_in": "r²SCAN", "before_relaxation": {"source": "a calculated one from the Alexandria database", "space_group": "C2/m", "cell": {"a": 16.509, "b": 4.335, "c": 10.556, "beta": 124.55}, "sites": [["Ca", "2a", 0, 0, 0], ["Ca", "4i", 0.3076, 0, 0.2936], ["Mg", "2c", 0, 0, 0.5], ["Mg", "4i", 0.1689, 0, 0.4265], ["Mg", "4i", 0.3161, 0, 0.9805], ["Mg", "4i", 0.4884, 0, 0.7149], ["Pd", "4i", 0.1089, 0, 0.8177], ["Pd", "4i", 0.3319, 0, 0.7318]]}}, "values": {"formation_energy_eV_per_atom": -0.486, "energy_above_hull_meV_per_atom": 27, "cohesive_energy_eV_per_atom": 2.96, "band_gap_eV": 0.0, "states_at_fermi_level_per_eV_per_atom": 0.43, "unenhanced_sommerfeld_coefficient_mJ_per_K2_per_mol_of_atoms": 1.02, "density_g_per_cm3": 3.88, "volume_Å3_per_atom": 21.87, "magnetic_order": "none", "dimensions_of_bonding": 3, "is_polar": false, "nearest_neighbours_Å": {"Mg–Pd": 2.66, "Ca–Pd": 3.05}, "neighbours": {"Ca1": "6 Pd (2 at 3.22 and 4 at 3.40 Å) and 10 Mg (4 at 3.61, 4 at 3.63 and 2 at 3.66 Å)", "Ca2": "4 Pd (2 at 3.05 and 2 at 3.15 Å) and 10 Mg at 3.24 to 3.65 Å", "Mg1": "2 Pd at 2.74 Å (180° apart), 6 Mg (4 at 3.21 and 2 at 3.24 Å) and 4 Ca at 3.41 Å [distorted cuboctahedron]", "Mg2": "3 Pd (2 at 2.72 and 1 at 2.74 Å), 5 Mg (2 at 3.03, 2 at 3.10 and 1 at 3.24 Å) and 4 Ca (1 at 3.26, 2 at 3.49 and 1 at 3.66 Å)", "Mg3": "4 Pd (1 at 2.77, 2 at 2.79 and 1 at 2.81 Å), 3 Mg (1 at 2.97 and 2 at 3.24 Å) and 5 Ca (2 at 3.24, 1 at 3.34 and 2 at 3.63 Å)", "Mg4": "3 Pd (1 at 2.66 and 2 at 2.71 Å), 5 Mg (1 at 2.97, 2 at 3.03 and 2 at 3.21 Å) and 4 Ca (1 at 3.37, 2 at 3.61 and 1 at 3.65 Å)", "Pd1": "6 Mg at 2.71 to 2.81 Å and 3 Ca (2 at 3.15 and 1 at 3.22 Å)", "Pd2": "5 Mg at 2.66 to 2.77 Å and 4 Ca (2 at 3.05 and 2 at 3.40 Å)"}, "lowest_mixture_of_other_formulas": [{"formula": "CaMg2Pd", "space_group": "Cmcm", "share_of_atoms": 0.429, "formation_energy_eV_per_atom": -0.476, "structure_is_by_analogy": true}, {"formula": "CaMgPd", "space_group": "Pnma", "share_of_atoms": 0.321, "formation_energy_eV_per_atom": -0.6, "structure_is_from": "the Materials Project"}, {"formula": "Mg5Pd2", "space_group": "P6_3/mmc", "share_of_atoms": 0.25, "formation_energy_eV_per_atom": -0.468, "structure_is_from": "the Materials Project"}], "energy_above_that_mixture_meV_per_atom": 27}, "notes_on_the_results": {"notes": ["The relaxed crystal is itself among the listed phases, one from Alexandria.", "No moments survive from a start with parallel spins."]}, "run_times": {"relaxation_and_ground_state": ["The learned potential PET-MAD, first guess at the structure, which DFT may not use (14 atoms): 15 s on 4 vCPUs (Intel Xeon).", "r²SCAN single point, 2 runs (14 atoms): 16 s (120 k-points, light settings) and 31 s (36 k-points, spin-polarised) on 4 vCPUs (AMD EPYC).", "r²SCAN single point, 2 runs (14 atoms): 7 s (120 k-points, spin-polarised, light settings) and 8 s (288 k-points) on 16 vCPUs (AMD EPYC).", "r²SCAN relaxation (14 atoms, 135 k-points, 4 steps): 14 s on 16 vCPUs (AMD EPYC).", "r²SCAN single point with band energies (14 atoms, 160 k-points, bands at 218 k-points): 18 s on 16 vCPUs (AMD EPYC).", "Together these used 17 vCPU-minutes."]}}